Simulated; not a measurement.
{"formula": "NbMo2Si6", "space_group": "C222", "property": "electric field gradients and quadrupole couplings", "method": {"name": "r²SCAN", "program": "dft", "known_error": "In our tests on 74 crystals, 83 quadrupole couplings of various elements lay typically 10% from the measured ones, and within 25% four times in five, though small ones can be far off."}, "notes": ["The gradients are for atoms at rest. Vzz is the tensor's principal value of largest size. A coupling is the size of eQVzz/h, for the isotope's tabulated quadrupole moment Q (Stone, IAEA, INDC(NDS)-0833, 2021). A site's number counts its element's sites in the structure's order."], "caution": "Some of these results are doubtful; see the notes after them.", "values": {"sites": {"Nb": {"Vzz_1e21_V_per_m2": -3.55, "asymmetry": 0.36, "Vzz_axis": "along a", "isotope": "93Nb", "quadrupole_coupling_size_MHz": 27.5, "highest_NQR_line_MHz": 4.53}, "Mo": {"Vzz_1e21_V_per_m2": -2.77, "asymmetry": 0.36, "isotope": "95Mo", "quadrupole_coupling_size_MHz": 1.47, "highest_NQR_line_MHz": 0.431}, "Si1": {"Vzz_1e21_V_per_m2": 1.66, "asymmetry": 0.54}, "Si2": {"Vzz_1e21_V_per_m2": -2.53, "asymmetry": 0.48}}}, "structure": {"cell": {"a": 4.683, "b": 8.054, "c": 6.535}, "sites": [["Nb", "2a", 0, 0, 0], ["Mo", "4k", 0.25, 0.25, 0.6649], ["Si", "4g", 0, 0.3378, 0], ["Si", "8l", 0.2419, 0.418, 0.3349]], "relaxed_in": "r²SCAN", "starting_structure": "a calculated one from the Alexandria database"}, "ground_state": {"method": "r²SCAN", "program": "dft", "energy_above_hull_meV_per_atom": 32, "magnetic_order": "none"}, "notes_on_the_results": {"notes": ["By Löwdin's projections, Nb's d orbitals hold 4.79 electrons, and dxy + dx²−y² − (dxz + dyz)/2 − dz² is −0.06, with z along the axis of Vzz. These counts move charge from anions to cations, so they compare only between sites with like neighbours, and to about 0.03 electron. A positive imbalance makes Vzz more positive, but uneven p orbitals, which aren't counted, often outweigh it.", "At Mo, Si1 and Si2, a coarser mesh of k-points may change the gradient by up to a quarter, or by 0.04 × 10²¹ V/m² where it is small."]}, "run_times": {"this_property": ["r²SCAN single point with electric field gradients, 2 runs (9 atoms): 14 s (1,512 k-points) and 22 s (3,300 k-points) on 16 vCPUs (AMD EPYC).", "r²SCAN single point (9 atoms, 756 k-points): 30 s on 4 vCPUs (AMD EPYC).", "Together these used 12 vCPU-minutes."]}}